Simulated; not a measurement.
{"title": "First ligand exchange, on hydroxylated wurtzite ZnO(0001), with 5.6 bridging OH per nm²: AlMe₂(OiPr) monomer binds at O–H and loses Me as CH₄", "sort": "first ligand exchange", "process": "Steps of this sort occur in a precursor's half-cycle of atomic layer deposition. These molecules and this surface are one of many combinations that were calculated for comparison, and need not be a working process.", "equation": "O–H* + AlMe₂(OiPr) → O–AlMe(OiPr)* + CH₄", "notation": "A star marks what is bound to the surface. Me is methyl and OiPr is isopropoxo. AlMe₂(OiPr) arrives as a monomer. Such compounds can form dimers or chains, and the energies leave out what it takes to part those.", "surface": "hydroxylated wurtzite ZnO(0001), with 5.6 bridging OH per nm²", "molecules": ["AlMe₂(OiPr), isopropoxodimethylaluminium (DMAI)", "CH₄, methane"], "series": [{"series": "on several surfaces: AlMe₂(OiPr) monomer binds at X–H and loses Me as CH₄", "what_changes": "the surface", "here": "hydroxylated wurtzite ZnO(0001), with 5.6 bridging OH per nm²"}, {"series": "on hydroxylated wurtzite ZnO(0001), with 5.6 bridging OH per nm²: a precursor of Al binds at O–H and loses Me as CH₄", "what_changes": "the rest of the precursor", "here": "AlMe₂(OiPr) monomer"}], "method": {"slab": "The slab was cut from the bulk crystal, with 4 bilayers, of which the lowest 2 are held. It has one OH for every two top Zn, at places that were sought with the learned potential PET-MAD and ranked in r²SCAN+rVV10. Its back has H on half of the O, which fills its bands. The cell has r²SCAN+rVV10's own lattice constants. The slab is undoped, so the field of the crystal's spontaneous polarisation isn't screened by carriers. For this record DFT relaxed all but the 54 held atoms of the slab's 114 (Zn₄₈H₁₂O₅₄), in a periodic cell of 11.17 by 11.17 Å at 120° (1.08 nm²) that is 27.5 Å high.", "dft": "Plane-wave PAW DFT in our DFT code, with a cutoff of 540 eV (around which the plane waves fade out), the Γ point alone, Gaussian smearing of 0.01 eV and a dipole correction. Each gas is one molecule in a box, at the same cutoff. Structures were converged on r²SCAN+rVV10's own forces, to 0.03 eV/Å unless a doubt says otherwise, by our optimiser, in which a learned potential only chooses the next point. Each energy is then a single point with a search for lower electronic states, magnetic ones included. The values in HSE06-D3(BJ), rev-vdW-DF2 and RPBE are such single points on r²SCAN+rVV10's structures, and not those methods' own minima or saddles. RPBE has no dispersion term, so can put a state that dispersion binds, as it does a large adsorbed molecule, far too high. The values on a finer k-mesh are single points on the same structures. VASP 6.6.1 repeated r²SCAN+rVV10's single points, with its own PAW datasets and a cutoff of 600 eV.", "search": "Paths were searched with the potential PET-MAD (PET-MAD-S 1.6, learned from r²SCAN without spin), with D3(BJ) added. From 16 choices of reacting atoms it relaxed 246 poses with the bonds half made, tried to climb from 35 of them to saddles, and drove the bonds from 20 other starts, and found 44 paths, repeats included. The choices were of these sorts: at an OH bonded to three Zn, with that group's own hydrogen; at an OH bonded to three Zn, with the proton of a neighbour, an OH bonded to three Zn; at an O atom bonded to four Zn, with the proton of a neighbour, an OH bonded to three Zn; at an OH bonded to three Zn, with that group's own hydrogen, from a start that also touches an O atom bonded to four Zn; at an OH bonded to three Zn, with that group's own hydrogen, from a start that also touches an OH bonded to three Zn. A second learned potential made 192 further searches for saddles and relaxed 200 poses of the adsorbed gas. The path that is given began as the second potential's proposal. 6 of the lowest paths were then tried in DFT. The record gives one that runs downhill from the gas if there is one, and otherwise the lowest, preferring those without side reactions. Each saddle has a negative curvature in DFT, and was followed down on both sides. A lower path, or another reaction altogether, may exist. Any barrier between the gas and the path's start wasn't searched for in DFT.", "zero_point_terms": "They are harmonic, from the vibrations of 19 atoms at and around the reacting bonds, with all the others held. Each is for r²SCAN+rVV10's own states, and needn't suit a method whose value is between others. None is given for a value whose free molecule isn't wholly among those atoms.", "warnings": "The optimiser's points go through the program's interface for dynamics, which can warn of a trajectory's energy whenever the search jumps to an unrelated structure. A real change of electronic state at a given structure shows against its single point, and is then listed as a doubt."}, "known_errors": ["This sort of step missed our check against measurements. Against 4 measured apparent activation energies, of silanes with silica's OH and of water with Al–CH₃, with zero-point terms added, r²SCAN+rVV10 was off by 0.27 eV on average (31% of their mean size), and too low in 2. On the same structures the error was 0.26 eV (30%) in HSE06-D3(BJ), 0.28 eV (33%) in rev-vdW-DF2, 0.48 eV (56%) in RPBE. Of 5 differences over 0.3 eV between those cases, r²SCAN+rVV10 had the right sign in 3, and was off by 0.45 eV (55%) on average. One reference was measured in supercritical CO₂, and one is our slope through two measured rates. No barrier of a metal precursor, or on a nitride, was checked. As a rough test of energies, one molecule's ligand exchanges in r²SCAN+rVV10 released this share of a whole cycle's measured heat, which includes the film's condensation: 72% for Al₂O₃.", "In 97 random steps of this kind, searched with one potential, a second search with twice the tries found a path more than 0.1 eV lower, or one with no barrier, in 16, where barriers averaged 0.9 eV. Three slower ones hadn't ended, and neither search can find a mechanism that wasn't among its routes.", "On our structures, mostly of non-metals, VASP's single points repeated 133 of r²SCAN+rVV10's barriers to 0.008 eV on average (1% of their mean size), and 159 reaction energies to 0.012 eV (1%). A finer k-mesh moved such values by under 0.01 eV on average (under 1%), and by 0.17 eV at most.", "Energies are electronic ones, extrapolated to no smearing, with no zero-point, thermal or entropy terms and no spin–orbit coupling. They hold for this slab and coverage, and the slab's size wasn't varied for this case."], "doubts": ["Some of these results are doubtful; see the notes after them."], "reacting_bonds": {"site_and_mechanism": "at an OH bonded to three Zn, with the proton of a neighbour, an OH bonded to three Zn", "bonds_to_form": ["H109–C116", "Al115–O106"], "bonds_to_break": ["O103–H109", "Al115–C116"], "pairs_that_the_search_drew_together": ["H112–O103"], "bonds_free_to_break_or_stay": ["O106–H112"]}, "outcome": "Two saddles were found on the path.", "values": [{"quantity": "barrier", "definition": "The energy of saddle 2 less that of intermediate 1. It's the path's largest rise from a minimum to a later saddle. In RPBE, another of the path's saddles or minima gives a larger value, which is the one given.", "eV": {"r²SCAN+rVV10": 1.07, "HSE06-D3(BJ)": 1.16, "rev-vdW-DF2": 1.01, "RPBE": 1.14, "r²SCAN+rVV10 on a finer k-mesh": 1.07, "r²SCAN+rVV10 in VASP": 1.08}, "agreement": "The slab's 3 methods with dispersion span 0.15 eV, or 14% of r²SCAN+rVV10's value.", "zero_point_term_to_add_eV": {"r²SCAN+rVV10": -0.12}}, {"quantity": "saddle's energy from the gas", "definition": "The energy of saddle 1 less that of the reactants apart. It's negative where the saddle lies below the gas's level.", "eV": {"r²SCAN+rVV10": -2.4, "HSE06-D3(BJ)": -2.4, "rev-vdW-DF2": -1.82, "RPBE": -0.06, "r²SCAN+rVV10 on a finer k-mesh": -2.39, "r²SCAN+rVV10 in VASP": -2.42}, "agreement": "The slab's 3 methods with dispersion agree on the sign, and span 0.58 eV, or 24% of r²SCAN+rVV10's value. RPBE, without dispersion, has the same sign as r²SCAN+rVV10."}, {"quantity": "reverse barrier, out of an earlier well", "definition": "The energy of saddle 1 less that of intermediate 1. It's the largest such rise on the way back from the path's end. In RPBE, another of the path's saddles or minima gives a larger value, which is the one given. Intermediate 1 comes before the step's own change is complete, and from the path's end back to it the largest rise is only 0.94 eV in r²SCAN+rVV10.", "eV": {"r²SCAN+rVV10": 1.56, "HSE06-D3(BJ)": 1.61, "rev-vdW-DF2": 1.6, "RPBE": 1.92, "r²SCAN+rVV10 on a finer k-mesh": 1.55, "r²SCAN+rVV10 in VASP": 1.58}, "agreement": "The slab's 3 methods with dispersion span 0.05 eV, or 3% of r²SCAN+rVV10's value.", "zero_point_term_to_add_eV": {"r²SCAN+rVV10": -0.03}}, {"quantity": "adsorption energy", "definition": "The energy of the adsorbed complex less that of the reactants apart. It's negative where the gas binds. The value includes a change of the surface's own, in which Zn102–O106 parted. Only places near the reacting sites were searched.", "eV": {"r²SCAN+rVV10": -3.06, "HSE06-D3(BJ)": -3.17, "rev-vdW-DF2": -2.66, "RPBE": -1.2, "r²SCAN+rVV10 on a finer k-mesh": -3.06, "r²SCAN+rVV10 in VASP": -3.09}, "agreement": "The slab's 3 methods with dispersion agree on the sign, and span 0.51 eV, or 17% of r²SCAN+rVV10's value. RPBE, without dispersion, has the same sign as r²SCAN+rVV10."}, {"quantity": "reaction energy", "definition": "The energy of the products apart less that of the reactants apart. It's negative where the step releases energy. The surface after was relaxed from this path's end, and may not be in its lowest form.", "eV": {"r²SCAN+rVV10": -3.54, "HSE06-D3(BJ)": -3.51, "rev-vdW-DF2": -3.21, "RPBE": -2.14, "r²SCAN+rVV10 on a finer k-mesh": -3.54, "r²SCAN+rVV10 in VASP": -3.58}, "agreement": "The slab's 3 methods with dispersion agree on the sign, and span 0.33 eV, or 9% of r²SCAN+rVV10's value. RPBE, without dispersion, has the same sign as r²SCAN+rVV10."}, {"quantity": "reaction energy to the lowest product found", "definition": "The same equation's energy, to the lowest product of a separate search over sites and conformers, which a learned potential proposed and DFT relaxed. No path to that product was calculated. This case's series take this value. Its route or site, before it relaxed: at an OH bonded to three Zn, with the proton of a neighbour, an OH bonded to three Zn. In it O103 is bonded to H112, Al115 and Zn97; O106 is bonded to Al115, Zn102 and Zn96; H112 is bonded to O103; Al115 is bonded to O106, O103, O127 and C116.", "eV": {"r²SCAN+rVV10": -3.97, "HSE06-D3(BJ)": -3.99, "rev-vdW-DF2": -3.61, "RPBE": -2.53, "r²SCAN+rVV10 on a finer k-mesh": -3.97, "r²SCAN+rVV10 in VASP": -3.99}, "agreement": "The slab's 3 methods with dispersion agree on the sign, and span 0.38 eV, or 10% of r²SCAN+rVV10's value. RPBE, without dispersion, has the same sign as r²SCAN+rVV10."}, {"quantity": "reaction energy before anything leaves", "definition": "The energy of the path's end less that of the reactants apart.", "eV": {"r²SCAN+rVV10": -3.83, "HSE06-D3(BJ)": -3.8, "rev-vdW-DF2": -3.42, "RPBE": -1.98, "r²SCAN+rVV10 on a finer k-mesh": -3.82, "r²SCAN+rVV10 in VASP": -3.86}, "agreement": "The slab's 3 methods with dispersion agree on the sign, and span 0.41 eV, or 11% of r²SCAN+rVV10's value. RPBE, without dispersion, has the same sign as r²SCAN+rVV10."}, {"quantity": "desorption energy of what leaves", "definition": "The energy of the products apart less that of the path's end. It includes the surface's relaxation afterwards, and no barrier to it was searched for.", "eV": {"r²SCAN+rVV10": 0.29, "HSE06-D3(BJ)": 0.29, "rev-vdW-DF2": 0.21, "RPBE": -0.15, "r²SCAN+rVV10 on a finer k-mesh": 0.29, "r²SCAN+rVV10 in VASP": 0.29}, "agreement": "The slab's 3 methods with dispersion agree on the sign, and span 0.08 eV, or 28% of r²SCAN+rVV10's value. RPBE, without dispersion, has the opposite sign to r²SCAN+rVV10.", "zero_point_term_to_add_eV": {"r²SCAN+rVV10": -0.04}}], "rate_constants": {"about": "log₁₀ of rates in s⁻¹ over one saddle at one site, by harmonic transition-state theory. Each takes its method's energies, and r²SCAN+rVV10's quantum vibrations of the atoms that the zero-point terms cover, with those under 50 cm⁻¹ raised to that. The spread is that of the methods with dispersion. It isn't the whole error, since tunnelling, other paths, anharmonic motion and the other atoms' entropy are left out. None is given where a barrier is too low for the theory, or from a molecule that the method binds by under 3kT. They haven't been checked against measurements, and aren't rates of growth or etching.", "tables": [{"of": "From intermediate 1 over saddle 2. In RPBE another saddle or minimum gives a larger rise, so there the step is probably slower.", "rates": [{"celsius": 100, "log10_per_second": {"r²SCAN+rVV10": -0.2, "HSE06-D3(BJ)": -1.4, "rev-vdW-DF2": 0.5, "RPBE": 0.1}, "spread_in_decades": 1.9}, {"celsius": 200, "log10_per_second": {"r²SCAN+rVV10": 2.5, "HSE06-D3(BJ)": 1.6, "rev-vdW-DF2": 3.1, "RPBE": 2.8}, "spread_in_decades": 1.5}, {"celsius": 300, "log10_per_second": {"r²SCAN+rVV10": 4.3, "HSE06-D3(BJ)": 3.5, "rev-vdW-DF2": 4.8, "RPBE": 4.5}, "spread_in_decades": 1.3}, {"celsius": 400, "log10_per_second": {"r²SCAN+rVV10": 5.5, "HSE06-D3(BJ)": 4.9, "rev-vdW-DF2": 6.0, "RPBE": 5.7}, "spread_in_decades": 1.1}]}, {"of": "Backwards from intermediate 1 over saddle 1. In RPBE another saddle or minimum gives a larger rise, so there the step is probably slower.", "rates": [{"celsius": 100, "log10_per_second": {"r²SCAN+rVV10": -8.5, "HSE06-D3(BJ)": -9.1, "rev-vdW-DF2": -9.1, "RPBE": null}, "spread_in_decades": 0.6}, {"celsius": 200, "log10_per_second": {"r²SCAN+rVV10": -4.1, "HSE06-D3(BJ)": -4.6, "rev-vdW-DF2": -4.6, "RPBE": null}, "spread_in_decades": 0.5}, {"celsius": 300, "log10_per_second": {"r²SCAN+rVV10": -1.3, "HSE06-D3(BJ)": -1.7, "rev-vdW-DF2": -1.6, "RPBE": null}, "spread_in_decades": 0.4}, {"celsius": 400, "log10_per_second": {"r²SCAN+rVV10": 0.8, "HSE06-D3(BJ)": 0.4, "rev-vdW-DF2": 0.4, "RPBE": null}, "spread_in_decades": 0.4}]}]}, "states": {"about": "All of these are r²SCAN+rVV10's, unless a key names another method. An atom's number is its place in the cell, and a bonded neighbour is any atom within about 1.3 times the sum of the covalent radii, which at a saddle can be a mere contact. Energies count from the surface before the step, with any arriving gas far away. An imaginary wavenumber is from DFT's curvature along a direction that the optimiser's model gave, so its size is a lower limit. Stiff vibrations are the harmonic ones above 1300 cm⁻¹, of the atoms around the reacting bonds alone. A slab's gap and edges are those of the whole thin slab at its k-points, surface states and underside included, so they aren't the material's own. Where a molecule has no bound empty level, its LUMO is a state of its box. The dipole is the whole cell's, and is positive where its positive end is on top.", "in_order": [{"state": "the surface before the step", "is": "a minimum", "lengths_Å": {"O103–H109": 0.96, "H112–O103": 3.36, "O106–H112": 0.96}, "stiff_vibrations_per_cm": [3830, 3832], "bonded_neighbours_Å": {"O103": "H109 0.96, Zn97 2.09, Zn92 2.20, Zn95 2.20", "O106": "H112 0.96, Zn102 2.09, Zn92 2.20, Zn94 2.21", "H109": "O103 0.96", "H112": "O106 0.96"}, "bader_charges_e": {"O103": -1.25, "O106": -1.25, "H109": 0.54, "H112": 0.54}, "gap_eV": {"r²SCAN+rVV10": 1.57, "HSE06-D3(BJ)": 2.86}, "band_edges_from_the_vacuum_eV": {"r²SCAN+rVV10": {"highest_filled": -4.23, "lowest_empty": -2.67}, "HSE06-D3(BJ)": {"highest_filled": -4.99, "lowest_empty": -2.13}}, "dipole_e_Å": 0.35}, {"state": "the arriving gas", "is": "a molecule of AlC₅H₁₃O", "lengths_Å": {"Al115–C116": 1.94}, "bonded_neighbours_Å": {"Al115": "O127 1.70, C116 1.94, C120 1.95", "C116": "H118 1.09, H119 1.09, H117 1.09, Al115 1.94"}, "bader_charges_e": {"Al115": 2.4, "C116": -0.76}, "homo_lumo_gap_eV": {"r²SCAN+rVV10": 5.97, "HSE06-D3(BJ)": 6.39}}, {"state": "the adsorbed complex", "is": "a minimum off the path, the lowest that was found with the gas whole, which may lie at another site", "energy_eV": -3.06, "lengths_Å": {"Al115–C116": 2.0, "Al115–O106": 1.79, "O127–Zn102": 2.04}, "bonded_neighbours_Å": {"Zn102": "O85 1.94, O90 1.96, O84 1.96, O127 2.04", "O106": "H112 1.01, Al115 1.79, Zn92 1.96", "Al115": "O106 1.79, O127 1.85, C120 1.97, C116 2.00", "C116": "H118 1.10, H119 1.10, H117 1.10, Al115 2.00", "O127": "C125 1.44, Al115 1.85, Zn102 2.04"}, "bader_charges_e": {"Zn102": 1.31, "O106": -1.45, "Al115": 2.48, "C116": -0.66, "O127": -1.35, "sum over the atoms from the gas": 0.07}, "gap_eV": {"r²SCAN+rVV10": 1.64, "HSE06-D3(BJ)": 2.95}, "dipole_e_Å": -0.5, "other_bonds_since_the_reactants": "Zn102–O127 formed, and Zn92–O103, Zn93–O107, Zn94–O106, Zn95–O103 and Zn102–O106 parted"}, {"state": "the path's start", "is": "a minimum", "energy_eV": -2.71, "lengths_Å": {"H109–C116": 2.88, "Al115–O106": 1.87, "O103–H109": 0.96, "Al115–C116": 2.08, "H112–O103": 2.57, "O106–H112": 0.96}, "other_bonds_since_the_reactants": "Zn94–O127 and O105–Al115 formed, and Zn91–O105, Zn92–O106, Zn94–O105 and Zn94–O106 parted"}, {"state": "saddle 1", "is": "a saddle", "energy_eV": -2.4, "lengths_Å": {"H109–C116": 2.72, "Al115–O106": 1.85, "O103–H109": 0.96, "Al115–C116": 2.3, "H112–O103": 2.63, "O106–H112": 0.96}, "angles_deg": {"O103–H109–C116": 97, "Al115–C116–H109": 117, "C116–Al115–O106": 87, "H112–O106–Al115": 105}, "imaginary_wavenumber_per_cm": 188, "bonded_neighbours_Å": {"O103": "H109 0.96, Zn97 2.03, Zn95 2.18, Zn92 2.21", "O106": "H112 0.96, Al115 1.85, Zn102 1.99", "H109": "O103 0.96", "H112": "O106 0.96", "Al115": "O106 1.85, O127 1.86, O105 1.94, C120 1.98, C116 2.30", "C116": "H118 1.10, H119 1.10, H117 1.11, Al115 2.30"}, "bader_charges_e": {"O103": -1.25, "O106": -1.38, "H109": 0.56, "H112": 0.57, "Al115": 2.51, "C116": -0.55}, "gap_eV": {"r²SCAN+rVV10": 1.37, "HSE06-D3(BJ)": 2.34}, "dipole_e_Å": -0.41, "other_bonds_since_the_reactants": "Zn94–O127 and O105–Al115 formed, and Zn91–O105, Zn92–O106, Zn94–O105 and Zn94–O106 parted"}, {"state": "intermediate 1", "is": "a minimum", "energy_eV": -3.96, "lengths_Å": {"H109–C116": 2.31, "Al115–O106": 1.79, "O103–H109": 0.96, "Al115–C116": 4.22, "H112–O103": 3.16, "O106–H112": 0.96}, "bonded_neighbours_Å": {"O103": "H109 0.96, Zn97 1.97, Zn95 2.17", "O106": "H112 0.96, Al115 1.79, Zn102 2.03", "H109": "O103 0.96", "H112": "O106 0.96", "Al115": "O105 1.78, O106 1.79, O127 1.80, C120 1.95", "C116": "H118 1.10, H119 1.10, H117 1.10, Zn92 2.01"}, "bader_charges_e": {"O103": -1.25, "O106": -1.4, "H109": 0.55, "H112": 0.58, "Al115": 2.52, "C116": -0.36}, "gap_eV": {"r²SCAN+rVV10": 1.66, "HSE06-D3(BJ)": 2.74}, "dipole_e_Å": -0.2, "other_bonds_since_the_reactants": "Zn92–C116, Zn94–O127 and O105–Al115 formed, and Zn91–O105, Zn92–O103, Zn92–O106, Zn94–O105 and Zn94–O106 parted"}, {"state": "saddle 2", "is": "a saddle", "energy_eV": -2.89, "lengths_Å": {"H109–C116": 1.34, "Al115–O106": 1.78, "O103–H109": 1.3, "Al115–C116": 3.95, "H112–O103": 2.9, "O106–H112": 0.96}, "angles_deg": {"O103–H109–C116": 177, "Al115–C116–H109": 101, "C116–Al115–O106": 58, "H112–O106–Al115": 119}, "imaginary_wavenumber_per_cm": 1218, "bonded_neighbours_Å": {"O103": "Zn97 1.93, Zn95 2.00", "O106": "H112 0.96, Al115 1.78, Zn102 2.03", "H109": "C116 1.34", "H112": "O106 0.96", "Al115": "O106 1.78, O105 1.79, O127 1.80, C120 1.95", "C116": "H118 1.09, H117 1.10, H119 1.10, H109 1.34, Zn92 2.34"}, "bader_charges_e": {"O103": -1.25, "O106": -1.41, "H109": 0.41, "H112": 0.6, "Al115": 2.52, "C116": -0.39}, "gap_eV": {"r²SCAN+rVV10": 1.1, "HSE06-D3(BJ)": 2.05}, "dipole_e_Å": -0.16, "other_bonds_since_the_reactants": "Zn92–C116, Zn94–O127 and O105–Al115 formed, and Zn91–O105, Zn92–O106, Zn94–O105 and Zn94–O106 parted"}, {"state": "the path's end", "is": "a minimum", "energy_eV": -3.83, "lengths_Å": {"H109–C116": 1.09, "Al115–O106": 1.78, "O103–H109": 3.74, "Al115–C116": 5.7, "H112–O103": 2.38, "O106–H112": 0.97}, "bonded_neighbours_Å": {"O103": "Zn97 1.96, Zn92 1.97, Zn95 2.08", "O106": "H112 0.97, Al115 1.78, Zn102 2.03", "H109": "C116 1.09", "H112": "O106 0.97", "Al115": "O106 1.78, O105 1.79, O127 1.80, C120 1.95", "C116": "H119 1.09, H109 1.09, H117 1.09, H118 1.09"}, "bader_charges_e": {"O103": -1.24, "O106": -1.43, "H109": -0.02, "H112": 0.61, "Al115": 2.53, "C116": -0.04}, "gap_eV": {"r²SCAN+rVV10": 1.24, "HSE06-D3(BJ)": 2.37}, "dipole_e_Å": -0.14, "other_bonds_since_the_reactants": "Zn94–O127 and O105–Al115 formed, and Zn91–O105, Zn92–O106, Zn94–O105 and Zn94–O106 parted"}, {"state": "the surface after the step", "is": "a minimum", "lengths_Å": {"Al115–O106": 1.78, "H112–O103": 2.39, "O106–H112": 0.97}, "stiff_vibrations_per_cm": [1451, 1458, 3005, 3068, 3075, 3630], "bonded_neighbours_Å": {"O103": "Zn92 1.96, Zn97 1.97, Zn95 2.07", "O106": "H112 0.97, Al115 1.78, Zn102 2.03", "H112": "O106 0.97", "Al115": "O106 1.78, O105 1.79, O127 1.80, C120 1.95"}, "bader_charges_e": {"O103": -1.25, "O106": -1.43, "H112": 0.61, "Al115": 2.53}, "gap_eV": {"r²SCAN+rVV10": 1.19, "HSE06-D3(BJ)": 2.32}, "band_edges_from_the_vacuum_eV": {"r²SCAN+rVV10": {"highest_filled": -4.61, "lowest_empty": -3.42}, "HSE06-D3(BJ)": {"highest_filled": -5.3, "lowest_empty": -2.98}}, "dipole_e_Å": -0.14, "other_bonds_since_the_reactants": "Zn94–O127 and O105–Al115 formed, and Zn91–O105, Zn92–O106, Zn94–O105 and Zn94–O106 parted"}, {"state": "the leaving gas", "is": "a molecule of CH₄", "lengths_Å": {"H109–C116": 1.09}, "bonded_neighbours_Å": {"H109": "C116 1.09", "C116": "H117 1.09, H119 1.09, H118 1.09, H109 1.09"}, "bader_charges_e": {"H109": 0.0, "C116": 0.02}, "homo_lumo_gap_eV": {"r²SCAN+rVV10": 9.74, "HSE06-D3(BJ)": 10.18}}]}, "structures": {"about": "Positions in Å of the reacting groups and the atoms that hold them, with the vacuum along +z. The slab is periodic in its plane, so two bonded atoms may be printed a cell apart. The minima and saddles are r²SCAN+rVV10's.", "the path's start": "Zn92 0.78 8.16 15.42; Zn94 0.84 4.77 15.54; Zn95 0.70 11.29 15.53; Zn97 -1.83 9.54 15.33; Zn102 -2.01 6.36 15.33; O103 -0.23 9.49 16.67; O105 -2.10 4.01 17.24; O106 -1.92 6.58 17.26; H109 -0.22 9.38 17.63; H112 -1.54 7.43 17.49; Al115 -1.00 5.33 18.31; C116 0.09 6.92 19.09; H117 0.69 7.44 18.32; H118 0.80 6.67 19.89; H119 -0.57 7.68 19.53; C120 -1.67 4.43 19.97; H121 -2.76 4.54 20.07; H122 -1.25 4.85 20.88; H123 -1.48 3.35 19.99; C124 2.78 4.97 18.17; C125 1.51 4.17 18.40; C126 1.75 2.67 18.36; O127 0.50 4.55 17.47; H128 3.54 4.73 18.93; H129 2.57 6.03 18.21; H130 3.22 4.72 17.20; H131 1.14 4.42 19.40; H132 0.80 2.14 18.48; H133 2.20 2.37 17.40; H134 2.42 2.35 19.16", "saddle 1": "Zn92 0.72 8.07 15.72; Zn94 0.91 4.77 15.43; Zn95 0.69 11.27 15.55; Zn97 -1.85 9.61 15.29; Zn102 -2.03 6.41 15.27; O103 -0.37 9.74 16.68; O105 -1.96 4.08 17.30; O106 -2.06 6.69 17.24; H109 -0.44 9.76 17.64; H112 -1.68 7.56 17.38; Al115 -0.84 5.51 17.98; C116 0.60 7.29 18.11; H117 1.48 7.81 17.67; H118 1.10 6.69 18.88; H119 0.09 8.08 18.68; C120 -1.18 5.28 19.92; H121 -2.23 5.50 20.13; H122 -0.59 5.93 20.58; H123 -1.01 4.25 20.24; C124 2.89 4.78 18.11; C125 1.55 4.11 18.35; C126 1.68 2.59 18.37; O127 0.59 4.50 17.37; H128 3.61 4.50 18.88; H129 2.79 5.87 18.12; H130 3.31 4.49 17.15; H131 1.18 4.42 19.33; H132 0.69 2.14 18.48; H133 2.13 2.23 17.43; H134 2.31 2.26 19.19", "saddle 2": "Zn92 0.81 8.19 15.51; Zn94 0.85 4.79 15.47; Zn95 0.58 11.25 15.63; Zn97 -1.80 9.63 15.46; Zn102 -1.98 6.42 15.29; O103 -0.35 9.86 16.73; O105 -2.15 3.63 17.30; O106 -1.70 6.42 17.30; H109 0.40 8.95 17.27; H112 -1.29 7.25 17.58; Al115 -1.18 4.91 18.08; C116 1.22 8.04 17.81; H117 2.26 8.38 17.85; H118 1.21 6.98 17.56; H119 0.81 8.11 18.83; C120 -1.39 4.94 20.03; H121 -2.42 5.18 20.29; H122 -0.77 5.71 20.50; H123 -1.15 3.99 20.51; C124 2.77 4.79 18.32; C125 1.44 4.08 18.46; C126 1.58 2.57 18.33; O127 0.49 4.59 17.51; H128 3.50 4.37 19.02; H129 2.67 5.85 18.52; H130 3.18 4.66 17.31; H131 1.05 4.29 19.46; H132 0.59 2.10 18.34; H133 2.08 2.31 17.39; H134 2.17 2.16 19.15", "the path's end": "Zn92 0.75 8.23 15.49; Zn94 0.85 4.82 15.47; Zn95 0.59 11.14 15.67; Zn97 -1.76 9.54 15.43; Zn102 -2.00 6.41 15.25; O103 -0.22 9.49 16.64; O105 -2.19 3.82 17.28; O106 -1.66 6.61 17.24; H109 3.01 10.35 18.33; H112 -1.21 7.46 17.39; Al115 -1.20 5.10 18.05; C116 2.55 9.37 18.46; H117 3.14 8.63 17.92; H118 1.53 9.39 18.07; H119 2.54 9.12 19.52; C120 -1.42 5.13 19.99; H121 -2.46 5.35 20.26; H122 -0.82 5.91 20.48; H123 -1.16 4.19 20.48; C124 2.73 5.11 18.22; C125 1.45 4.33 18.45; C126 1.67 2.83 18.42; O127 0.46 4.73 17.49; H128 3.46 4.90 18.99; H129 2.52 6.19 18.21; H130 3.18 4.84 17.26; H131 1.07 4.60 19.45; H132 0.71 2.31 18.54; H133 2.10 2.53 17.46; H134 2.34 2.51 19.21"}, "notes_on_the_results": {"doubts": ["The barrier counts from a well 0.90 eV below the whole adsorbed gas, in which a ligand has passed to the surface (Zn92–C116 formed). It isn't that of a direct exchange."]}, "run_times": ["search for the step's paths with the learned potential PET-MAD and D3(BJ) (134 atoms): 9,344 s on 16 vCPUs (AMD EPYC).", "first guesses at the step's saddles with the learned potential PET-MAD and D3(BJ) (134 atoms): 653 s on 16 vCPUs (AMD EPYC).", "searches for saddles and their ends with a learned potential, and not DFT, 3 runs (134 atoms): 82 to 363 s each on one shared H100.", "relaxations with a learned potential, and not DFT, 2 runs (129 to 134 atoms): 50 to 52 s each on one shared H100.", "checks of the proposed structures with the learned potential PET-MAD and D3(BJ), 2 runs (134 atoms): 66 to 429 s each on 8 vCPUs (AMD EPYC, Intel Xeon).", "r²SCAN+rVV10 relaxation in our DFT code, with the learned potential PET-MAD choosing the steps, 11 runs (114 to 134 atoms): 33 to 390 s each on 16 vCPUs (AMD EPYC, Intel Xeon).", "r²SCAN+rVV10 single point in our DFT code, with a search for lower electronic states, 18 runs (114 to 134 atoms): 41 to 252 s each on 16 vCPUs (AMD EPYC, Intel Xeon, Intel Xeon 6975P-C).", "r²SCAN+rVV10 relaxation of a molecule in our DFT code, with the learned potential PET-MAD choosing the steps, 3 runs (5 to 20 atoms): 13 to 46 s each on 8 vCPUs (AMD EPYC).", "r²SCAN+rVV10 single point of a molecule in our DFT code, with a search for lower electronic states, 5 runs (5 to 20 atoms): 17 to 73 s each on 8 vCPUs (AMD EPYC).", "r²SCAN+rVV10 search for saddles and their ends in our DFT code, with the learned potential PET-MAD choosing the steps (134 atoms): 2,231 s on 16 vCPUs (Intel Xeon).", "search for the lowest product with the learned potential PET-MAD and D3(BJ) (134 atoms): 585 s on 16 vCPUs (Intel Xeon).", "rev-vdW-DF2 single point in our DFT code, with a search for lower electronic states, 2 runs (114 to 129 atoms): 48 to 88 s each on 16 vCPUs (AMD EPYC).", "RPBE single point in our DFT code, with a search for lower electronic states, 2 runs (114 to 129 atoms): 33 to 73 s each on 16 vCPUs (AMD EPYC, Intel Xeon).", "HSE06-D3(BJ) single point in our DFT code, with a search for lower electronic states (129 atoms): 297 s on 16 vCPUs (Intel Xeon).", "ωB97M-V single point in our DFT code, with a search for lower electronic states (129 atoms): 549 s on 16 vCPUs (AMD EPYC).", "rev-vdW-DF2 single point of a molecule in our DFT code, with a search for lower electronic states, 2 runs (5 to 20 atoms): 20 to 29 s each on 8 vCPUs (AMD EPYC).", "RPBE single point of a molecule in our DFT code, with a search for lower electronic states, 2 runs (5 to 20 atoms): 10 to 18 s each on 8 vCPUs (AMD EPYC).", "HSE06-D3(BJ) single point of a molecule in our DFT code, with a search for lower electronic states (20 atoms): 15 s on one H200.", "HSE06-D3(BJ) single point of a molecule in our DFT code, with a search for lower electronic states (5 atoms): 23 s on 8 vCPUs (AMD EPYC).", "HSE06-D3(BJ) single point in our DFT code, with a search for lower electronic states (114 atoms): 16 s on one H200.", "rev-vdW-DF2 single points on 6 structures in our DFT code, with a search for lower electronic states (134 atoms): 783 s on 16 vCPUs (Intel Xeon).", "RPBE single points on 6 structures in our DFT code, with a search for lower electronic states (134 atoms): 530 s on 16 vCPUs (Intel Xeon).", "HSE06-D3(BJ) single points on 6 structures in our DFT code, with a search for lower electronic states (134 atoms): 2,832 s on 16 vCPUs (Intel Xeon).", "r²SCAN+rVV10 single points on 6 structures in our DFT code, with a search for lower electronic states (134 atoms): 1,448 s on 16 vCPUs (Intel Xeon).", "r²SCAN+rVV10 force constants by finite differences in our DFT code, 7 runs (114 to 134 atoms): 477 to 2,498 s each on 16 vCPUs (AMD EPYC, Intel Xeon).", "r²SCAN+rVV10 force constants by finite differences in our DFT code, 2 runs (5 to 20 atoms): 89 to 292 s each on 8 vCPUs (AMD EPYC)."]}